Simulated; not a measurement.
{"formula": "YZrFe10", "space_group": "Pmmm", "property": "electric field gradients and quadrupole couplings", "method": {"name": "r²SCAN", "program": "dft", "known_error": "In our tests on 74 crystals, none a known magnet or with a U, 83 quadrupole couplings lay typically 10% from the measured ones, but small ones can be far off, and in four salts with nearly degenerate d orbitals Fe's Mössbauer splittings were mostly 1.6 to 3 times too large."}, "notes": ["The gradients are for atoms at rest. Vzz is the tensor's principal value of largest size. A coupling is the size of eQVzz/h, for the isotope's tabulated quadrupole moment Q (Stone, IAEA, INDC(NDS)-0833, 2021). A site's number counts its element's sites in the structure's order.", "The gradients are those of the magnetic state, whose order, uneven filling of the orbitals or slight distortion can give a site a gradient or an asymmetry that the structure's symmetry forbids. Where it makes a site's atoms differ, the largest is given. An NQR line leaves out the hyperfine field of that order, which would split it.", "The remaining notes are on the crystal's structure and ground state.", "r²SCAN puts the magnetic metals Cr, Fe and Co too low in energy beside many of their compounds, so one that has been made can seem unstable, most of all where that element is among its competing phases.", "r²SCAN can give a metal moments that are too large, or that the real one lacks, and can choose the wrong order."], "structure": {"cell": {"a": 3.971, "b": 4.994, "c": 8.711}, "sites": [["Y", "1a", 0, 0, 0], ["Zr", "1g", 0, 0.5, 0.5], ["Fe", "1d", 0.5, 0, 0.5], ["Fe", "1f", 0.5, 0.5, 0], ["Fe", "2q", 0, 0, 0.3382], ["Fe", "2r", 0, 0.5, 0.1756], ["Fe", "4v", 0.5, 0.2522, 0.2557]], "relaxed_in": "r²SCAN", "starting_structure": "a calculated one, made by putting other elements into a structure from the Materials Project or the Crystallography Open Database and relaxing it with the learned potential PET-OMat"}, "values": {"sites": {"Y": {"Vzz_1e21_V_per_m2": 7.19, "asymmetry": 0.01}, "Zr": {"Vzz_1e21_V_per_m2": 10.1, "asymmetry": 0.09, "Vzz_axis": "along a", "isotope": "91Zr", "quadrupole_coupling_size_MHz": 42.9, "highest_NQR_line_MHz": 12.9}, "Fe1": {"Vzz_1e21_V_per_m2": 7.18, "asymmetry": 0.78}, "Fe2": {"Vzz_1e21_V_per_m2": -8.58, "asymmetry": 0.51}, "Fe3": {"Vzz_1e21_V_per_m2": -6.79, "asymmetry": 0.1}, "Fe4": {"Vzz_1e21_V_per_m2": -6.72, "asymmetry": 0.32}, "Fe5": {"Vzz_1e21_V_per_m2": 6.81, "asymmetry": 0.75}}}, "ground_state": {"method": "r²SCAN", "program": "dft", "energy_above_hull_meV_per_atom": 59, "magnetic_order": "ferrimagnetic"}, "notes_on_the_results": {"notes": ["At Y, Fe1, Fe2, Fe3, Fe4 and Fe5, a coarser mesh of k-points may change the gradient by up to a quarter, or by 0.04 × 10²¹ V/m² where it is small."]}, "run_times": {"this_property": ["r²SCAN single point with electric field gradients, 2 runs (12 atoms, spin-polarised): 53 s (504 k-points) and 94 s (1,080 k-points) on 16 vCPUs (Intel Xeon)."]}}